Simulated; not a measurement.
{"formula": "CaCuF4", "space_group": "Cmc2_1", "property": "refractive index and optical absorption", "method": {"name": "r²SCAN by independent particles, moved to HSE06's gap, without excitons, local fields, phonons or spin–orbit coupling", "program": "dft", "known_error": "We have no test on magnets, and in our tests on 54 other crystals with direct gaps over 1.2 eV, it missed the refractive index measured below the gap by 3% on average."}, "notes": ["The onsets share the error of HSE06's gap. In our tests on 44 magnetic insulators of 3d metals, HSE06 missed the measured gap, mostly an edge of absorption, by 0.7 eV on average, and was usually too wide.", "The remaining notes are on the crystal's structure and ground state.", "r²SCAN can choose the wrong magnetic order, or give one to a crystal that really has none."], "caution": "Some of these results are doubtful; see the notes after them.", "structure": {"cell": {"a": 3.777, "b": 15.138, "c": 5.396}, "sites": [["Ca", "4a", 0, 0.1691, 0], ["Cu", "4a", 0, 0.4143, 0.0553], ["F", "4a", 0, 0.1004, 0.5858], ["F", "4a", 0, 0.2811, 0.2862], ["F", "4a", 0, 0.3485, 0.7578], ["F", "4a", 0, 0.4566, 0.3843]], "relaxed_in": "r²SCAN", "starting_structure": "a calculated one from the Open Quantum Materials Database"}, "values": {"refractive_index_at_long_wavelengths": 1.51, "electronic_permittivity": 2.29, "refractive_index_at_589_nm": 1.53, "refractive_index_at_589_nm_by_polarisation": {"along a": 1.58, "along b": 1.48, "along c": 1.53}, "birefringence_at_long_wavelengths": 0.097, "birefringence_at_589_nm": 0.106, "abbe_number": 41, "onset_of_direct_absorption_at_1_per_μm_eV": 4.81, "onset_above_band_gap_eV": 0.01, "onset_of_direct_absorption_at_10_per_μm_eV": 4.84, "direct_absorption_at_589_nm_per_μm": 0, "efficiency_of_an_ideal_solar_cell_0.5_μm_thick_by_direct_absorption_percent": 0.0}, "ground_state": {"method": "r²SCAN", "program": "dft", "energy_above_hull_meV_per_atom": 92, "magnetic_order": "antiferromagnetic"}, "notes_on_the_results": {"notes": ["Every transition is moved up by 3.35 eV, which makes the least direct gap 4.81 eV, as in HSE06. That is also its band gap, to within 0.02 eV.", "The transition across r²SCAN's least direct gap is weak: its Kane energy 2|p|²/m is 0.02 eV, as a mean over polarisations (0.00 along a, 0.07 along b and 0.00 along c). No transition at that point up to 3.0 eV higher has a mean Kane energy of 1 eV. But absorption is strong just above that gap, so the transition across the least direct gap doesn't describe the edge.", "Some polarisation reaches 1 per μm at 4.81 eV, and at 4.90 eV all of them do, a spread of 0.08 eV. By axis, it is first reached at 4.90 eV along a, 4.81 eV along b and 4.87 eV along c.", "Up to 12 eV, the mean ε₂, smoothed by 0.1 eV, has 5 peaks, of which the lowest in energy and the most prominent are 1.9 at 4.9 eV, 1.2 at 5.5 eV, 1.7 at 6.3 eV and 0.71 at 8.1 eV.", "The shift exceeds the gap that it corrects, so the strength of the absorption near the edge is uncertain. Where that absorption is strong, the index is uncertain too, even at long wavelengths. In a magnet one shift for all transitions is crude, and those within an ion's own shell, which colour many such crystals, are missing.", "The remaining notes are on the crystal's structure and ground state.", "The crystal lies 92 meV per atom above another structure of this formula, a measured one (COD 1534090) in space group I4/mcm.", "Without a U, the gap in r²SCAN of a compound with moments on an open d shell can be several times too narrow."]}, "run_times": {"this_property": ["HSE06 single point with band energies (24 atoms, 24 k-points, bands at 4 k-points, spin-polarised): 72 s on 16 vCPUs (Intel Xeon).", "r²SCAN single point with independent-particle optics (24 atoms, 120 k-points, 60-point k-mesh for the optics, 203 bands, k·p interpolation between the k-points, spin-polarised): 71 s on 16 vCPUs (Intel Xeon).", "r²SCAN single point with independent-particle optics (24 atoms, 120 k-points, 1 k-point for the optics, 51 empty bands, spin-polarised): 60 s on 16 vCPUs (Intel Xeon).", "Together these used 54 vCPU-minutes."]}}